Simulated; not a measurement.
{"formula": "EuLu2Se3", "space_group": "P-3m1", "property": "relaxed structure and formation energy", "method": {"name": "r²SCAN", "program": "dft", "known_error": "On compounds other than oxides and halides in our tests, it missed measured formation enthalpies by 0.06 eV per atom and volumes by 1.6% on average. Its competing phases and elements may have used any of our builds. Put on one zero, their energies agreed within 0.13 meV per atom in nine of ten, but about one magnetic run in fifty ended in another state."}, "notes": ["A learned potential took the relaxation's first steps, and DFT finished it. No distortion of lower symmetry was looked for, except any that an order of spins or orbitals brings, so the crystal may be unstable against one.", "The hull is built from a list of measured and predicted phases of these elements, in the same method. Most of those were relaxed by a learned potential and then loosely by DFT, which in a few left the potential's cell as it was.", "The states at the Fermi level are averaged over about 0.1 eV.", "A label such as Se1 counts that element's sites, in the structure's order.", "Our list of phases has no other structure of this formula, so none was compared.", "r²SCAN puts Eu's filled 4f levels too high, which narrows the gap of a compound of divalent Eu or closes it, and its volume can be 5% too small.", "r²SCAN can choose the wrong magnetic order in a metal."], "caution": "Some of these results are doubtful; see the notes after them.", "structure": {"cell": {"a": 4.054, "c": 10.063}, "sites": [["Eu", "1a", 0, 0, 0], ["Lu", "2d", "1/3", "2/3", 0.3443], ["Se", "1b", 0, 0, 0.5], ["Se", "2d", "1/3", "2/3", 0.8128]], "relaxed_in": "r²SCAN", "before_relaxation": {"source": "a calculated one from the Open Quantum Materials Database", "space_group": "P-3m1", "cell": {"a": 4.063, "c": 10.013}, "sites": [["Eu", "1a", 0, 0, 0], ["Lu", "2d", "1/3", "2/3", 0.3446], ["Se", "1b", 0, 0, 0.5], ["Se", "2d", "1/3", "2/3", 0.8152]]}}, "values": {"formation_energy_eV_per_atom": -1.968, "energy_above_hull_meV_per_atom": 18, "cohesive_energy_eV_per_atom": 5.04, "band_gap_eV": 0.0, "states_at_fermi_level_per_eV_per_atom": 0.36, "unenhanced_sommerfeld_coefficient_mJ_per_K2_per_mol_of_atoms": 0.84, "density_g_per_cm3": 8.56, "volume_Å3_per_atom": 23.88, "magnetic_order": "antiferromagnetic", "kind_of_order_is_decided_in_this_method": false, "net_moment_μB_per_formula_unit": 0.0, "dimensions_of_bonding": 3, "is_polar": false, "nearest_neighbours_Å": {"Lu–Se": 2.82, "Eu–Se": 3.0}, "neighbours": {"Eu": "6 Se at 3.00 Å [EuSe₆ octahedron, angles 85 to 95°]", "Lu": "6 Se at 2.82 Å [LuSe₆ octahedron]", "Se1": "6 Lu at 2.82 Å", "Se2": "3 Lu at 2.82 Å and 3 Eu at 3.00 Å"}, "shortest_distances_of_other_pairs_Å": {"Lu–Lu": 3.91}, "lowest_mixture_of_other_formulas": [{"formula": "EuLuSe2", "space_group": "R-3m", "share_of_atoms": 0.667, "formation_energy_eV_per_atom": -2.075, "structure_is_by_analogy": true}, {"formula": "Lu5Se6", "space_group": "C2/m", "share_of_atoms": 0.262, "formation_energy_eV_per_atom": -1.969, "structure_is_by_analogy": true}, {"formula": "Lu2Se", "space_group": "P4/nmm", "share_of_atoms": 0.071, "formation_energy_eV_per_atom": -1.207, "structure_is_by_analogy": true}], "energy_above_that_mixture_meV_per_atom": 18}, "notes_on_the_results": {"notes": ["Through its 6 Se, Eu shares edges with 6 Eu and 6 Lu, and corners with 6 Lu. Through its 6 Se, Lu shares edges with 3 Eu and 9 Lu, and corners with 3 Eu and 3 Lu (Lu–Se–Lu 180°).", "The formation energy is relative to distorted bcc Eu (antiferromagnetic in r²SCAN), hcp Lu (ferromagnetic in r²SCAN, unlike the real metal; the moments lower that metal by about 25 meV per Lu atom) and trigonal Se.", "The relaxed crystal is itself among the listed phases, one from OQMD.", "The magnetic order is undecided, since the lowest states are too close to rank with confidence."]}, "run_times": {"relaxation_and_ground_state": ["The learned potential PET-OMat, first guess at the structure, which DFT may not use (6 atoms): 10 s on 4 vCPUs (Intel Xeon).", "r²SCAN single point, 8 runs (spin-polarised): from 10 s (12 atoms, 36 k-points, light settings) to 30 s (6 atoms, 576 k-points) on 4 vCPUs (Intel Xeon), summing to 2.3 min.", "r²SCAN single point, 5 runs (spin-polarised): from 11 s (12 atoms, 144 k-points, light settings) to 41 s (24 atoms, 72 k-points, light settings) on 16 vCPUs (Intel Xeon), summing to 1.9 min.", "r²SCAN relaxation, 3 runs (spin-polarised): from 15 s (6 atoms, 243 k-points, 5 steps) to 25 s (12 atoms, 288 k-points, 4 steps) on 16 vCPUs (Intel Xeon), summing to 60 s.", "r²SCAN single point with band energies (12 atoms, 288 k-points, bands at 115 k-points, spin-polarised): 62 s on 16 vCPUs (Intel Xeon).", "Together these used 72 vCPU-minutes."]}}